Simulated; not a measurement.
{"formula": "Y4SnGeN", "space_group": "Cmcm", "property": "relaxed structure and formation energy", "method": {"name": "r²SCAN", "program": "dft", "known_error": "On alloys and other crystals with few anions or none in our tests, it missed measured formation enthalpies by 0.05 eV per atom and volumes by 1.5% on average. Its competing phases and elements may have used any of our builds. Put on one zero, their energies agreed within 0.13 meV per atom in nine of ten, but about one magnetic run in fifty ended in another state."}, "notes": ["A learned potential took the relaxation's first steps, and DFT finished it. No distortion of lower symmetry was looked for, except any that an order of spins or orbitals brings, so the crystal may be unstable against one.", "The values with spin–orbit coupling rest on a further run, with no atom moved and the spins started along c. All the others leave it out.", "The hull is built from a list of measured and predicted phases of these elements, in the same method. Most of those were relaxed by a learned potential and then loosely by DFT, which in a few left the potential's cell as it was.", "In our tests the cohesive energies of 22 transition metals missed by 0.4 eV per atom on average, and a compound carries its elements' errors in proportion.", "The states at the Fermi level are averaged over about 0.1 eV.", "A label such as Y1 counts that element's sites, in the structure's order.", "Our list of phases has no other structure of this formula, so none was compared."], "caution": "Some of these results are doubtful; see the notes after them.", "values": {"formation_energy_eV_per_atom": -1.135, "energy_above_hull_meV_per_atom": 93, "cohesive_energy_eV_per_atom": 5.19, "band_gap_eV": 0.0, "states_at_fermi_level_per_eV_per_atom": 0.69, "unenhanced_sommerfeld_coefficient_mJ_per_K2_per_mol_of_atoms": 1.63, "density_g_per_cm3": 5.55, "volume_Å3_per_atom": 23.99, "magnetic_order": "ferromagnetic", "kind_of_order_is_decided_in_this_method": false, "net_moment_μB_per_formula_unit": 0.47, "formation_energy_with_spin_orbit_eV_per_atom": -1.136, "band_gap_with_spin_orbit_eV": 0.0, "states_at_fermi_level_with_spin_orbit_per_eV_per_atom": 0.7, "dimensions_of_bonding": 3, "is_polar": false, "nearest_neighbours_Å": {"Y–N": 2.31, "Y–Ge": 3.03, "Y–Sn": 3.06}, "neighbours": {"Y1": "1 N at 2.64 Å, 3 Ge (1 at 3.03 and 2 at 3.32 Å), 2 Sn at 3.30 Å and 4 Y at 3.53 Å", "Y2": "1 N at 2.57 Å, 3 Sn (1 at 3.06 and 2 at 3.29 Å), 2 Ge at 3.30 Å and 4 Y at 3.44 Å", "Y3": "2 N at 2.31 Å (180° apart), 2 Ge at 3.15 Å, 2 Sn at 3.22 Å and 8 Y (4 at 3.27, 2 at 3.44 and 2 at 3.53 Å)", "Sn": "9 Y at 3.06 to 3.30 Å", "Ge": "9 Y at 3.03 to 3.32 Å", "N": "6 Y (4 at 2.31, 1 at 2.57 and 1 at 2.64 Å) [NY₆ octahedron, uneven bonds]"}, "lowest_mixture_of_other_formulas": [{"formula": "Y5Sn3", "space_group": "P6_3/mcm", "share_of_atoms": 0.381, "formation_energy_eV_per_atom": -0.866, "structure_is_from": "the Materials Project"}, {"formula": "Y4Ge3", "space_group": "I-43d", "share_of_atoms": 0.333, "formation_energy_eV_per_atom": -1.013, "structure_is_by_analogy": true}, {"formula": "YN", "space_group": "Fm-3m", "share_of_atoms": 0.286, "formation_energy_eV_per_atom": -1.959, "structure_is_from": "the Materials Project"}], "energy_above_that_mixture_meV_per_atom": 93}, "structure": {"cell": {"a": 6.543, "b": 15.678, "c": 6.549}, "sites": [["Y", "4c", 0, 0.0802, 0.25], ["Y", "4c", 0, 0.412, 0.25], ["Y", "8d", 0.25, 0.25, 0], ["Sn", "4c", 0, 0.607, 0.25], ["Ge", "4c", 0, 0.8866, 0.25], ["N", "4c", 0, 0.2484, 0.25]], "relaxed_in": "r²SCAN", "before_relaxation": {"source": "a calculated one from the Alexandria database", "space_group": "Cmcm", "cell": {"a": 6.577, "b": 15.701, "c": 6.583}, "sites": [["Y", "4c", 0, 0.0811, 0.25], ["Y", "4c", 0, 0.4109, 0.25], ["Y", "8d", 0.25, 0.25, 0], ["Sn", "4c", 0, 0.6065, 0.25], ["Ge", "4c", 0, 0.887, 0.25], ["N", "4c", 0, 0.2485, 0.25]]}}, "notes_on_the_results": {"notes": ["The formation energy is relative to hcp Y (ferromagnetic in r²SCAN, unlike the real metal; the moments lower that metal by about 40 meV per Y atom), grey Sn, diamond Ge and N₂ molecules.", "The magnetic order is undecided, since the lowest states are too close to rank with confidence. DFT often gives a metal weak moments that the real one lacks, so this one's may not be real."]}, "run_times": {"relaxation_and_ground_state": ["The learned potential PET-MAD, first guess at the structure, which DFT may not use (14 atoms): 11 s on 4 vCPUs (Intel Xeon).", "r²SCAN single point, 2 runs (14 atoms): 22 s (120 k-points, light settings) and 48 s (36 k-points, spin-polarised) on 4 vCPUs (Intel Xeon).", "r²SCAN single point, 9 runs: from 6 s to 43 s (both of those: 14 atoms, 120 k-points, spin-polarised, light settings) on 16 vCPUs, summing to 2.7 min.", "r²SCAN relaxation, 3 runs (14 atoms): from 8 s (120 k-points, 5 steps) to 62 s (288 k-points, spin-polarised, 8 steps) on 16 vCPUs, summing to 96 s.", "r²SCAN single point with band energies (14 atoms, 288 k-points, bands at 133 k-points, spin-polarised): 42 s on 16 vCPUs (Intel Xeon).", "r²SCAN single point with density of states (14 atoms, 75 k-points, 600-point k-mesh for the density of states, spin-polarised): 18 s on 16 vCPUs (AMD EPYC).", "r²SCAN+SOC single point with density of states (14 atoms, 75 k-points, 600-point k-mesh for the density of states): 41 s on 16 vCPUs (AMD EPYC).", "Together these used 1.7 vCPU-hours."]}}